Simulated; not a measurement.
{"formula": "AgMn3Sn2S8", "space_group": "R3m", "property": "magnetic ground state among collinear orders", "method": {"name": "r²SCAN", "program": "dft", "known_error": "On metals of V to Ni other than oxides and halides in our tests, it told rightly whether a magnet has a net moment or is an antiferromagnet in 82 of 96, made strong magnets' net moments 14% too large on average, and gave moments to 13 of 22 that have no magnetic order. Its competing phases and elements may have used one too. Put on one zero, their energies agreed within 0.13 meV per atom in nine of ten, but about one magnetic run in fifty ended in another state."}, "notes": ["The moments are spins alone, and a site's is that within a sphere whose radius is about 0.4 of its atom's shortest bond.", "A label such as S1 counts that element's sites, in the structure's order.", "The values with spin–orbit coupling rest on a further run, with no atom moved and the spins started along c. All the others leave it out.", "Without a U, r²SCAN can turn an insulating sulfide or selenide with moments into a metal, as r²SCAN did GaV₄S₈ in our tests, though most such metals had no gap in HSE06 either.", "r²SCAN can give a metal moments that are too large, or that the real one lacks, and can choose the wrong order."], "caution": "Some of these results are doubtful; see the notes after them.", "structure": {"cell": {"a": 7.425, "c": 18.574}, "sites": [["Ag", "3a", 0, 0, 0], ["Mn", "9b", 0.1565, 0.8435, 0.2019], ["Sn", "3a", 0, 0, 0.3594], ["Sn", "3a", 0, 0, 0.7322], ["S", "3a", 0, 0, 0.1306], ["S", "3a", 0, 0, 0.5984], ["S", "9b", 0.1558, 0.8442, 0.4537], ["S", "9b", 0.1764, 0.8236, 0.9465]], "relaxed_in": "r²SCAN", "starting_structure": "a calculated one from the Alexandria database"}, "values": {"magnetic_order": "antiferromagnetic", "kind_of_order_is_decided_in_this_method": false, "net_moment_μB_per_formula_unit": 0.0, "site_moments_μB": {"Mn": [4.05, -4.05, 4.02, -4.02], "S1": [0.03, -0.03], "S2": [0.04, -0.04]}, "with_spin_orbit": {"sizes_of_spin_moments_μB": {"Mn": 4.03}}, "without_it_on_the_same_k_points": {"sizes_of_spin_moments_μB": {"Mn": 4.03}}, "list_of_orders": [{"order": "parallel spins", "energy_meV_per_magnetic_atom": 0}, {"order": "the ground state's order (spins opposed in 2/3 of the Mn–Mn pairs at 3.53 Å, none at 3.91 Å, 2/3 at 6.44 Å and 2/3 at 6.55 Å)", "energy_meV_per_magnetic_atom": 2.6}, {"order": "spins opposed in 2/3 of the Mn–Mn pairs at 3.53 Å, none at 3.91 Å, 2/3 at 6.44 Å and 1/3 at 6.55 Å", "energy_meV_per_magnetic_atom": 4.2}, {"order": "spins opposed in none of the Mn–Mn pairs at 3.53 Å, none at 3.91 Å, none at 6.44 Å and all at 6.55 Å", "energy_meV_per_magnetic_atom": 9.0}]}, "ground_state": {"method": "r²SCAN", "program": "dft", "energy_above_hull_meV_per_atom": 64}, "notes_on_the_results": {"notes": ["By their coarse meshes of k-points, the list's energies can be several meV off.", "The magnetic order is undecided, since the lowest states are too close to rank with confidence. One of them has a net moment of 13.5 μB per formula unit, and the values are for another. Spins are opposed in 2/3 of the Mn–Mn pairs at 3.49 Å and in none at 3.94 Å. The spins form (012) layers 2.5 to 2.8 Å apart, two up and two down.", "This is the lowest state found from ten collinear starts. The list's distances and energies, per Mn, are from rougher runs with fewer k-points, on the structure relaxed from parallel spins. With the two compared states relaxed and with the full k-points, this state lies 1.7 meV per Mn below parallel spins. The list leaves out further states, from +14.8 up.", "In its magnetic order, a distortion strains the crystal by up to 0.5% and shifts atoms by up to 0.03 Å, which is averaged out in the structure that is given. Before that averaging, 2/3 of Mn has 6 S at 2.41 to 2.66 Å and 1/3 has 6 S at 2.42 to 2.63 Å."]}}